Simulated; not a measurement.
{"film": "amorphous In–Zn oxide (In:Zn = 1:3)", "defect": "one added H", "series": "Added H atoms in amorphous In–Zn oxide (In:Zn = 1:3), from site to site", "method": "Plane-wave PAW DFT in our DFT code, at the one k-point (¼, ¼, ¼) and at the film's own fixed lattice. r²SCAN found the structures, with the middle of a smooth cutoff at 330 eV in the searches and then at 540 eV. HSE06, DD-PBE0 and HISS are single points at those structures, at 510 eV. DD-PBE0 has 1/ε∞ = 0.252 of exact exchange, by the film's calculated ε∞, and HISS is a double range-separated hybrid. An even number of electrons was relaxed without spin, and then tested for a lower magnetic state in r²SCAN, but in the hybrids only at saddles with a narrow gap. \"HSE06, relaxed\" is no single point, but has each structure converged again in HSE06. At each charge DFT relaxed starting structures about the site, and for a full shell that stayed there a learned potential proposed more. The lowest form at the site was taken, which needn't be the lowest in the cell. Where hops were searched, it then settled, step by step, into any lower minimum that it reaches with its electrons kept, either over less than 0.2 eV or, if that minimum is no hop away, by a way no higher than its lowest hop. Values are for the settled form unless they say otherwise. H was searched throughout one sphere, of radius 3.5 Å about an O, so its forms lie at different places. At +1 it's a hydroxyl. At −1 it was searched as H⁻ on metal, and separately as a hydroxyl beside two electrons that metals trap within 4.2 Å of the H, and a level takes the lower of those in each method unless it says otherwise. That second search mostly began by drawing two metals together as the O between them made way. It had no learned potential, hops or settling, so how fast its form arises is unknown, and charge 0 wasn't started from it. A hop moves an O or H by over 1.5 Å to another site, or changes what an H is bonded to. It keeps any trapped electrons at every minimum and saddle on its way, and in r²SCAN has a barrier back of at least 0.15 eV. Its barrier is r²SCAN's highest saddle over the start, with no zero-point energy or correction for images. Where it has several, those within 0.1 eV of that one were tested too, and some lower ones, as where its prefactor is large. Its rate adds the waiting time over any of them that lengthens the wait by a quarter or more in some method. An untested one may still be the slowest. A rate is along that one way, and counts no time in any minimum but the start. A hop's end may fall further. A single hop may be undone, so these aren't the activation energies of diffusion. Climbing-image nudged elastic bands (NEBs) ran towards the likeliest neighbouring minima. A saddle was sought at each hump, and any that converged was relaxed down both sides, until saddles, or NEBs with no hump, joined the two ends, or a few rounds had run. The lowest hops found are given, with each sort of end in turn. Rates are from harmonic transition-state theory with quantum modes and no thermal expansion, times Skodje and Truhlar's tunnelling factor for a parabolic barrier. A prefactor is one saddle's rate divided by exp(−barrier/kT), so it includes the zero-point energy, which the barrier leaves out. Every method's rate has r²SCAN's prefactor, in which any other mode within 15 cm⁻¹ of zero counts as 15. The modes are the whole cell's, at the lower cutoff. Structures and charges are r²SCAN's. In, Ga and Zn count as bonded to O within 2.65, 2.35 and 2.5 Å, and to H within 2.45, 2.2 and 2.25. A bond to O is broken or made if it passes that by 0.15 Å on both sides. Coordinates are in Å from the O, the vacant site, the H or the middle of two H.", "film's_making": "The film is modelled by 7 cubic, periodic and stoichiometric cells of 153 atoms, with no surface and no hydrogen of their own. A learned potential cooled each from a melt, at 30 K/ps from 1,900 to 700 K, at no pressure. Most compositions were cooled more slowly, but those like this one then tend to crystallise. 3 more of this film's cells were dropped for beginning to crystallise. r²SCAN relaxed the cells to zero pressure, though a cube keeps a shear stress of about 1 GPa, and aged them: it put a vacancy (neutral, and +2) or a proton at each O, or a hydride beside each metal atom, relaxed, undid that and relaxed again, and kept any form that was over 0.04 eV lower with no O–O or metal–metal bond. A wider search can still find lower ones. A sputtered or ALD film isn't made so, and its structure may differ.", "known_errors": "At 34 sites r²SCAN's search was repeated with twice the effort and another seed. Of their 50 lowest barriers, 37 stayed within 0.05 eV. The rest moved by a median of 24%, and three several-fold, mostly as the defect began in another form. At the full cutoff and with opposite finite differences, 12 hops' r²SCAN prefactors moved by 0.08 of a decade (root mean square; 20%), but the harmonic approximation itself wasn't tested. Converged again in cells eight times as large, in r²SCAN at the lower cutoff, 61 barriers moved by 0.10 eV (root mean square; 12% of their mean), and most where the defect rearranges the film widely. Nine more had saddles whose filled level lay over r²SCAN's conduction edge or within 0.3 eV of it, and at least four of those ionised. Even with their electrons kept at the defect, the nine fell by 25% on average (17% in HSE06 at those structures), and two by over 75%. At the same structures, 31 r²SCAN barriers differed in VASP by 0.05 eV (root mean square; 6%). Against the RPA at the same structures, 36 barriers of defects with H were on average 12% lower in r²SCAN, and 7 to 8% in HSE06 and DD-PBE0, while HISS's scattered by 12%. For 24 of bare vacancies, the root mean square difference was 5% in HSE06 and DD-PBE0, 10% in r²SCAN and 14% in HISS. ", "lab_check": "We found no measurement of single hops in a film, or of H⁻'s, so only H⁺'s long-range diffusion was tested. For H⁺ in crystalline In₂O₃, HSE06's diffusivity at 450 °C was 6 times the measured one, within our bar of 30 times, but its activation energy was 44% (0.21 eV) too high, which misses our bar of 25%. In amorphous InGaZnO₄, HSE06's diffusivity (a geometric mean of eight cells) was off from four measured ones by a factor of 12 (from the logarithms' root mean square), within the bar of 30, being about 12 times too low at 100 °C and 19 times too high at 400. Its activation energy was 54% (0.44 eV) over the slope through those four, which misses the bar of 25%, and the other methods' were 46 to 68% over. The search was widened after the first comparison, in which HSE06 had a factor of 14 and 61%. The four are from one study, by way of a later paper's figure, of films rich in H whose ratio we took to be 1:1:1, and don't lie on one line: deuterium's slope up to 200 °C is 0.89 eV, and H's from 300 °C is 1.29. In crystalline ZnO, where we set no bar as measured slopes disagree, HSE06's diffusivity at 300 °C was about 85 times two measured ones, which traps may lower. Models of films' anneals and transistors' drift that were built on like calculations have missed their tests against measurements.", "cell": {"atoms": "In18 Zn54 O81", "side_Å": 12.27, "film's_density_g/cm³": 6.03}, "site": "cell 2, site 141, an O that was chosen at random, apart from its cell's others", "charges": [{"charge": "+1", "start": {"hydrogen_is": "a hydroxyl", "hydrogen": [{"nearest_O_Å": 1.026, "next_O_Å": 1.51, "between_those_O_Å": 2.54, "nearest_O's_metals": "Zn at 1.98 Å (4 O), Zn at 2.09 Å (4 O), Zn at 2.13 Å (5 O)", "Bader_charge_e": 0.61}]}, "search": "32 relaxations at neighbouring places, 41 NEBs and 47 saddles", "hops": [{"hop": "the proton moves to another O", "saddles_on_the_way": 4, "at_the_highest": "a rearrangement on the way", "H_moves_Å": [2.77], "film's_change": {"furthest_move": "O by 0.61 Å", "move_over_0.5_Å": "2 O", "bonds_broken": "1 Zn–O", "bonds_made": "2 Zn–O"}, "saddle": {"its_unstable_mode_moves_most": "Zn", "hydrogen": [{"nearest_O_Å": 0.97, "next_O_Å": 2.29, "between_those_O_Å": 3.08, "nearest_O's_metals": "Zn at 1.98 Å (4 O), Zn at 2.05 Å (4 O)", "Bader_charge_e": 0.56}], "moving_O's_metals": "Zn at 1.92 Å (4 O), In at 2.15 Å (5 O), Zn at 2.16 Å (5 O)", "atoms_within_3.5_Å_of_the_moving_O_xyz": "O 0.00 0.00 0.00; Zn -1.49 -0.83 -0.89; In 1.65 0.89 -1.04; Zn -0.44 -0.60 2.03; Zn -1.66 1.82 0.69; Zn 0.34 -2.61 0.04; O -2.16 0.30 1.74; O 1.91 2.28 0.67; O -0.65 -2.51 -1.71; O 0.35 1.46 -2.74; O -0.64 -2.59 1.75; Zn -1.58 1.70 -2.22; O 1.38 -0.96 2.76; O 2.23 -2.40 0.31; O -1.15 3.06 -0.75; O -3.04 -1.68 -0.08; O 3.47 -0.07 -0.33; O -2.24 -0.16 -2.67", "imaginary_wavenumber_cm⁻¹": 90}, "end": {"hydrogen_is": "a hydroxyl", "hydrogen": [{"nearest_O_Å": 1.004, "next_O_Å": 1.64, "between_those_O_Å": 2.63, "nearest_O's_metals": "Zn at 2.03 Å (4 O), Zn at 2.04 Å (4 O), Zn at 2.09 Å (4 O)", "Bader_charge_e": 0.6}]}, "end_over_the_start_eV": {"r²SCAN": 0.15, "HSE06": 0.14, "DD-PBE0": 0.14, "HISS": 0.12, "HSE06, relaxed": 0.14}, "barrier_eV": {"r²SCAN": 0.37, "HSE06": 0.39, "DD-PBE0": 0.39, "HISS": 0.38, "HSE06, relaxed": 0.39}, "barrier's_range_across_methods": {"eV": 0.02, "percent_of_their_mean": 6}, "zero-point_change_eV": -0.01, "other_saddles_that_slow_it": [{"over_r²SCAN's_highest_eV": {"r²SCAN": -0.02, "HSE06": -0.03, "DD-PBE0": -0.03, "HISS": -0.01}, "imaginary_wavenumber_cm⁻¹": 626, "zero-point_change_eV": -0.1, "prefactor_THz": {"100 °C": 64.0, "250 °C": 30.0, "400 °C": 21.0}}], "rates": {"100 °C": {"prefactor_THz": 12.0, "log10_of_the_rate_per_second": {"r²SCAN": 8.1, "HSE06": 7.8, "DD-PBE0": 7.8, "HISS": 7.8, "HSE06, relaxed": 7.8}, "range_in_decades": 0.3, "H's_rate_over_D's": 1.0}, "250 °C": {"prefactor_THz": 15.0, "log10_of_the_rate_per_second": {"r²SCAN": 9.5, "HSE06": 9.3, "DD-PBE0": 9.3, "HISS": 9.3, "HSE06, relaxed": 9.3}, "range_in_decades": 0.2, "H's_rate_over_D's": 1.1}, "400 °C": {"prefactor_THz": 17.0, "log10_of_the_rate_per_second": {"r²SCAN": 10.3, "HSE06": 10.1, "DD-PBE0": 10.2, "HISS": 10.1, "HSE06, relaxed": 10.2}, "range_in_decades": 0.2, "H's_rate_over_D's": 1.2}}, "notes": ["Its rates, and H's over D's (in r²SCAN), count the other saddle given too, while the barrier and the prefactor beside them are those of r²SCAN's highest alone. A height over it is from single points at both saddles, as the search left them, with spin tested only at a narrow gap. Relaxed HSE06 takes HSE06's."]}, {"hop": "the proton moves to another O", "saddles_on_the_way": 2, "H_moves_Å": [2.43], "film's_change": {"furthest_move": "Zn by 0.92 Å", "move_over_0.5_Å": "1 Zn and 2 O", "bonds_broken": "2 Zn–O", "bonds_made": "4 Zn–O"}, "saddle": {"its_unstable_mode_moves_most": "H", "hydrogen": [{"nearest_O_Å": 1.191, "next_O_Å": 1.28, "between_those_O_Å": 2.47, "nearest_O's_metals": "Zn at 1.97 Å (4 O), Zn at 1.98 Å (5 O), In at 2.18 Å (5 O)", "Bader_charge_e": 0.6}], "atoms_within_3.5_Å_of_the_moving_H_xyz": "H 0.00 0.00 0.00; O 0.42 -0.95 0.58; O -0.51 0.98 -0.64; Zn -0.60 -1.99 -0.76; Zn 1.34 0.53 -1.82; Zn -1.01 1.85 1.08; Zn -0.74 -0.92 2.17; O 0.34 -1.13 -2.39; O 2.67 0.49 -0.27; O 0.83 2.09 1.75; Zn 1.64 2.34 0.04; O -2.48 -1.55 -0.08; In 2.54 -1.41 0.83; O -1.95 0.60 2.25; Zn -3.25 -0.01 0.91; In -2.26 1.54 -1.99", "imaginary_wavenumber_cm⁻¹": 940}, "end": {"hydrogen_is": "a hydroxyl", "hydrogen": [{"nearest_O_Å": 0.973, "next_O_Å": 2.21, "between_those_O_Å": 2.93, "nearest_O's_metals": "Zn at 2.04 Å (4 O), Zn at 2.05 Å (4 O), In at 2.22 Å (5 O)", "Bader_charge_e": 0.58}]}, "end_over_the_start_eV": {"r²SCAN": 0.83, "HSE06": 0.89, "DD-PBE0": 0.9, "HISS": 1.09, "HSE06, relaxed": 0.88}, "barrier_eV": {"r²SCAN": 1.02, "HSE06": 1.13, "DD-PBE0": 1.14, "HISS": 1.38, "HSE06, relaxed": 1.13}, "barrier's_range_across_methods": {"eV": 0.37, "percent_of_their_mean": 32}, "zero-point_change_eV": -0.18, "rates": {"100 °C": {"prefactor_THz": 23000.0, "log10_of_the_rate_per_second": {"r²SCAN": 2.6, "HSE06": 1.2, "DD-PBE0": 1.0, "HISS": -2.3, "HSE06, relaxed": 1.1}, "range_in_decades": 4.9, "H's_rate_over_D's": 2.4}, "250 °C": {"prefactor_THz": 8400.0, "log10_of_the_rate_per_second": {"r²SCAN": 6.1, "HSE06": 5.1, "DD-PBE0": 5.0, "HISS": 2.6, "HSE06, relaxed": 5.0}, "range_in_decades": 3.5, "H's_rate_over_D's": 2.0}, "400 °C": {"prefactor_THz": 5100.0, "log10_of_the_rate_per_second": {"r²SCAN": 8.1, "HSE06": 7.3, "DD-PBE0": 7.2, "HISS": 5.3, "HSE06, relaxed": 7.3}, "range_in_decades": 2.7, "H's_rate_over_D's": 1.8}}, "notes": ["Its prefactor is unusually large, as the modes are much softer at the saddle. The harmonic rate may be too high, or another of its saddles may limit it."]}, {"hop": "the proton moves to another O", "saddles_on_the_way": 5, "at_the_highest": "a rearrangement on the way", "H_moves_Å": [3.18], "film's_change": {"furthest_move": "Zn by 1.39 Å", "move_over_0.5_Å": "2 Zn and 1 O", "bonds_broken": "3 Zn–O", "bonds_made": "5 Zn–O"}, "saddle": {"its_unstable_mode_moves_most": "Zn", "hydrogen": [{"nearest_O_Å": 0.984, "next_O_Å": 1.96, "between_those_O_Å": 2.89, "nearest_O's_metals": "Zn at 1.98 Å (3 O), Zn at 2.05 Å (4 O), Zn at 2.12 Å (4 O)", "Bader_charge_e": 0.58}], "atoms_within_3.5_Å_of_the_moving_H_xyz": "H 0.00 0.00 0.00; O 0.81 0.45 0.33; O -1.86 -0.21 -0.57; Zn 1.30 0.53 -1.73; Zn -1.42 -1.01 1.40; Zn -0.03 1.83 1.61; O 1.31 -1.40 -1.67; Zn 2.51 -0.54 0.48; O -0.75 -2.59 0.48; O -1.06 0.47 2.59; O -0.03 1.72 -2.33; Zn 1.02 -2.74 -0.17; Zn -2.02 -2.10 -1.04; In -2.16 1.38 -2.19; O -0.49 3.32 0.38", "imaginary_wavenumber_cm⁻¹": 56}, "end": {"hydrogen_is": "a hydroxyl", "hydrogen": [{"nearest_O_Å": 0.978, "next_O_Å": 1.91, "between_those_O_Å": 2.84, "nearest_O's_metals": "Zn at 2.02 Å (4 O), In at 2.26 Å (5 O), Zn at 2.29 Å (5 O)", "Bader_charge_e": 0.58}]}, "end_over_the_start_eV": {"r²SCAN": 0.53, "HSE06": 0.5, "DD-PBE0": 0.5, "HISS": 0.44, "HSE06, relaxed": 0.5}, "barrier_eV": {"r²SCAN": 1.02, "HSE06": 1.02, "DD-PBE0": 1.02, "HISS": 0.98, "HSE06, relaxed": 1.02}, "barrier's_range_across_methods": {"eV": 0.04, "percent_of_their_mean": 4}, "zero-point_change_eV": 0.03, "rates": {"100 °C": {"prefactor_THz": 1.2, "log10_of_the_rate_per_second": {"r²SCAN": -1.7, "HSE06": -1.7, "DD-PBE0": -1.7, "HISS": -1.2, "HSE06, relaxed": -1.8}, "range_in_decades": 0.5, "H's_rate_over_D's": 0.8}, "250 °C": {"prefactor_THz": 1.6, "log10_of_the_rate_per_second": {"r²SCAN": 2.4, "HSE06": 2.4, "DD-PBE0": 2.4, "HISS": 2.7, "HSE06, relaxed": 2.4}, "range_in_decades": 0.4, "H's_rate_over_D's": 0.9}, "400 °C": {"prefactor_THz": 2.0, "log10_of_the_rate_per_second": {"r²SCAN": 4.7, "HSE06": 4.7, "DD-PBE0": 4.7, "HISS": 4.9, "HSE06, relaxed": 4.6}, "range_in_decades": 0.3, "H's_rate_over_D's": 0.9}}}], "notes": ["It also shifts to and from a neighbouring place, over less than 0.2 eV and with too low a barrier back to count as a hop."]}, {"charge": "−1", "start": {"hydrogen_is": "H on metal", "hydrogen": [{"nearest_O_Å": 2.503, "its_metals": "Zn at 1.63 Å (3 O), Zn at 1.73 Å (3 O)", "Bader_charge_e": -0.43}]}, "search": "22 relaxations at neighbouring places, 21 NEBs and 27 saddles", "ionising": "It can give electrons to the conduction band, as it becomes a hydroxyl. In r²SCAN the lowest such way found has its top 1.08 eV over the start. That is only an upper bound, and has no rate, since the band lies well over its true edge at this k-point.", "hops": [{"hop": "H moves among the metals", "saddles_on_the_way": 1, "H_moves_Å": [3.83], "film's_change": {"furthest_move": "O by 1.70 Å", "move_over_0.5_Å": "5 O and 3 Zn", "bonds_broken": "2 In–O and 4 Zn–O", "bonds_made": "2 In–O and 6 Zn–O"}, "saddle": {"its_unstable_mode_moves_most": "H", "hydrogen": [{"nearest_O_Å": 2.339, "its_metals": "Zn at 1.68 Å (4 O), Zn at 2.23 Å (4 O)", "Bader_charge_e": -0.41}], "atoms_within_3.5_Å_of_the_moving_H_xyz": "H 0.00 0.00 0.00; Zn 0.24 -1.33 -1.00; Zn 0.07 1.64 -1.52; O 0.15 -1.84 1.44; Zn 2.32 0.30 -0.11; O -0.55 -0.06 -2.32; Zn 0.75 -0.27 2.30; In -1.85 -1.51 0.83; O 1.55 1.42 1.40; O -2.78 0.26 0.22; O 2.24 -1.53 -0.84; O -0.17 2.87 0.03; O 2.07 1.80 -1.34; Zn -0.37 2.40 1.90; Zn -2.39 0.47 -2.29; O -0.66 0.92 3.16; O -0.72 -2.87 -1.75", "imaginary_wavenumber_cm⁻¹": 198}, "end": {"hydrogen_is": "H on metal", "hydrogen": [{"nearest_O_Å": 2.475, "its_metals": "In at 1.78 Å (4 O), Zn at 1.93 Å (3 O), Zn at 1.99 Å (4 O)", "Bader_charge_e": -0.4}]}, "end_over_the_start_eV": {"r²SCAN": -0.21, "HSE06": -0.17, "DD-PBE0": -0.16, "HISS": -0.04, "HSE06, relaxed": -0.17}, "barrier_eV": {"r²SCAN": 0.86, "HSE06": 1.01, "DD-PBE0": 1.02, "HISS": 1.3, "HSE06, relaxed": 1.0}, "barrier's_range_across_methods": {"eV": 0.44, "percent_of_their_mean": 43}, "zero-point_change_eV": -0.12, "rates": {"100 °C": {"prefactor_THz": 2300.0, "log10_of_the_rate_per_second": {"HSE06": 1.8, "DD-PBE0": 1.6, "HISS": -2.2, "HSE06, relaxed": 1.9}, "range_in_decades": 4.0, "H's_rate_over_D's": 1.6}, "250 °C": {"prefactor_THz": 1300.0, "log10_of_the_rate_per_second": {"HSE06": 5.4, "DD-PBE0": 5.3, "HISS": 2.6, "HSE06, relaxed": 5.5}, "range_in_decades": 2.9, "H's_rate_over_D's": 1.4}, "400 °C": {"prefactor_THz": 1000.0, "log10_of_the_rate_per_second": {"HSE06": 7.5, "DD-PBE0": 7.4, "HISS": 5.3, "HSE06, relaxed": 7.5}, "range_in_decades": 2.2, "H's_rate_over_D's": 1.3}}, "notes": ["At the saddle, in r²SCAN, the highest filled level lies over the conduction edge or within 0.3 eV of it, so in a larger cell the band may take its electrons.", "Its prefactor is unusually large, as the modes are much softer at the saddle. The harmonic rate may be too high."]}, {"hop": "H moves among the metals", "saddles_on_the_way": 4, "H_moves_Å": [3.46], "film's_change": {"furthest_move": "O by 1.49 Å", "move_over_0.5_Å": "4 O and 1 Zn", "bonds_broken": "1 In–O and 2 Zn–O", "bonds_made": "1 In–O and 5 Zn–O"}, "saddle": {"its_unstable_mode_moves_most": "H", "hydrogen": [{"nearest_O_Å": 2.352, "its_metals": "In at 2.00 Å (4 O), Zn at 2.00 Å (4 O), Zn at 2.07 Å (4 O)", "Bader_charge_e": -0.43}], "atoms_within_3.5_Å_of_the_moving_H_xyz": "H 0.00 0.00 0.00; In -1.00 -1.72 -0.20; Zn 1.51 -0.62 1.15; Zn 0.32 1.88 0.81; O 0.22 0.55 2.28; O -2.13 -0.15 -1.04; O 1.13 -2.21 0.05; O 2.44 0.96 0.23; O 0.69 2.54 -0.98; Zn 0.99 1.35 -2.52; Zn 1.18 -1.95 -1.99; O 0.39 -0.45 -2.97; O -1.83 -1.83 1.71; Zn -2.80 1.58 -0.40; In -1.93 0.18 2.67; Zn -1.52 0.06 -3.07", "imaginary_wavenumber_cm⁻¹": 77}, "end": {"hydrogen_is": "H on metal", "hydrogen": [{"nearest_O_Å": 2.378, "its_metals": "Zn at 1.69 Å (3 O), Zn at 1.71 Å (4 O), In at 2.19 Å (6 O)", "Bader_charge_e": -0.45}]}, "end_over_the_start_eV": {"r²SCAN": -0.02, "HSE06": 0.07, "DD-PBE0": 0.08, "HISS": 0.31, "HSE06, relaxed": 0.07}, "barrier_eV": {"r²SCAN": 0.89, "HSE06": 1.02, "DD-PBE0": 1.03, "HISS": 1.32, "HSE06, relaxed": 1.01}, "barrier's_range_across_methods": {"eV": 0.43, "percent_of_their_mean": 41}, "zero-point_change_eV": -0.13, "other_saddles_that_slow_it": [{"over_r²SCAN's_highest_eV": {"r²SCAN": -0.06, "HSE06": -0.03, "DD-PBE0": -0.03, "HISS": -0.02}, "imaginary_wavenumber_cm⁻¹": 223, "zero-point_change_eV": -0.13, "prefactor_THz": {"100 °C": 1700.0, "250 °C": 950.0, "400 °C": 720.0}}], "rates": {"100 °C": {"prefactor_THz": 1500.0, "log10_of_the_rate_per_second": {"HSE06": 1.4, "DD-PBE0": 1.2, "HISS": -2.8, "HSE06, relaxed": 1.5}, "range_in_decades": 4.3, "H's_rate_over_D's": 1.5}, "250 °C": {"prefactor_THz": 800.0, "log10_of_the_rate_per_second": {"HSE06": 5.0, "DD-PBE0": 4.9, "HISS": 2.0, "HSE06, relaxed": 5.1}, "range_in_decades": 3.0, "H's_rate_over_D's": 1.3}, "400 °C": {"prefactor_THz": 600.0, "log10_of_the_rate_per_second": {"HSE06": 7.0, "DD-PBE0": 6.9, "HISS": 4.7, "HSE06, relaxed": 7.1}, "range_in_decades": 2.4, "H's_rate_over_D's": 1.2}}, "notes": ["At the saddle, in r²SCAN, the highest filled level lies over the conduction edge or within 0.3 eV of it, so in a larger cell the band may take its electrons.", "Its rates, and H's over D's (in r²SCAN), count the other saddle given too, while the barrier and the prefactor beside them are those of r²SCAN's highest alone. A height over it is from single points at both saddles, as the search left them, with spin tested only at a narrow gap. Relaxed HSE06 takes HSE06's."]}]}], "note_on_the_runs": "A run of rough relaxations has up to four, with the time of all and the steps of the longest.", "run_times": ["rough r²SCAN relaxations of a search, in our DFT code, 16 runs (154 atoms): 119 to 428 s each on 8 vCPUs (AMD EPYC).", "rough r²SCAN bands, with their saddles and descents, in our DFT code, 62 runs (154 atoms): 132 to 2,391 s each on 8 vCPUs (AMD EPYC, Intel Xeon).", "r²SCAN saddle search and single point, in our DFT code, 6 runs (154 atoms): 219 to 309 s each on 8 vCPUs (AMD EPYC).", "single points in HSE06, DD-PBE0, HISS, with the search for lower states, in our DFT code, 10 runs (154 atoms): 33 to 76 s each on one H200.", "HSE06 saddle search and single point, in our DFT code, 5 runs (154 atoms): 21 to 28 s each on one H200.", "r²SCAN relaxation and single point, in our DFT code, 5 runs (154 atoms): 168 to 281 s each on 8 vCPUs (AMD EPYC).", "HSE06 relaxation and single point, in our DFT code, 5 runs (154 atoms): 17 to 21 s each on one H200.", "the whole cell's rough r²SCAN force constants, by finite differences, in our DFT code, 7 runs (154 atoms): 129 to 144 s each on one H200.", "the whole cell's rough r²SCAN force constants, by finite differences, in our DFT code, 6 runs (154 atoms): 141 to 194 s each on one H100.", "single points in r²SCAN, HSE06, DD-PBE0, HISS, with the search for lower states, in our DFT code, 10 runs (154 atoms): 36 to 52 s each on one H100."]}